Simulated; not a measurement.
{"molecule": "Co(MeCp)2", "what": "The cross section and rate for the ionisation of bis(methylcyclopentadienyl)cobalt by electrons, with its polarisability, in the gas", "formula": "C12H14Co", "ligands": {"MeCp": "methylcyclopentadienyl"}, "about": "Each species is calculated as one molecule in vacuum, in its lowest form found. Molecules are chosen to fill series, and some have never been made.", "series": ["The ions of M(MeCp)2, in the gas", "The ions of CoX2, in the gas", "The ions of Co(MeCp)₂₋ₙHₙ, in the gas"], "method": {"structure": "The lowest form found of the neutral, a doublet, from starts that the learned potential OrbMol-v2 proposed. It was relaxed in ωB97X-D3(BJ), in PySCF.", "cross_section": "The binary-encounter-Bethe (BEB) model of Kim and Rudd (Phys. Rev. A 50, 3954), a formula with no fitted constant, on the binding and kinetic energies of Hartree–Fock orbitals from PySCF 2.15.1. Those are in def2-TZVP. The level with the largest share (68%) of the orbital that ωB97X-D3(BJ)'s ion lacks is moved to ωB97M-V's vertical ionisation energy, as is any that lies above that, and the others keep Hartree–Fock's energies, which are often too deep. The rates depend strongly on those levels, so they're rougher than the peak. It's the total over all the ions that a collision gives, but leaves out excitation followed by autoionisation. Orbitals of like energies are listed together. Atoms beyond Ne have that basis uncontracted, and SBKJC core potentials, after Huo and Kim (Chem. Phys. Lett. 319, 576). Ionisation from those cores is left out.", "on_G₀W₀'s_levels": "The same sum, on ωB97X-D3(BJ)'s orbitals in that basis, with their binding energies from PySCF's G₀W₀ (density-fitted, by analytic continuation), and with no level moved. Each estimates a band of the photoelectron spectrum, without spin–orbit coupling, though beyond about 20 eV a real band often breaks up into satellites. Levels that DFT puts deeper than 40 eV only keep DFT's energies, and are marked so. A level's make-up is Löwdin's, in the free atoms' orbitals. Each spin has levels of its own, which only roughly stand for the ion's multiplets.", "dipole_and_polarisability": "ωB97M-V without its VV10 term, in PySCF, with all electrons in x2c-TZVPPall and diffuse functions. The polarisability is the electronic part alone, from the dipole in small static fields."}, "checks_against_measurements": ["On 1 measured peak cross section of a transition metal's compound, BEB on Hartree–Fock's levels is off by 0.30 Å² (2.0%), but that is too few to judge. BEB on G₀W₀'s levels is off by 9.7%.", "The rates, and the cross sections away from the peak, aren't checked.", "On 23 measured first photoelectron bands of transition metals' compounds (mostly closed shells), G₀W₀ is off by a mean of 0.25 eV (2.6%) and at most 0.7 eV, which passes the limit of 5% that was set beforehand. Their deeper levels aren't checked.", "On 16 measured polarisabilities (of hydrides, halides, three metallocenes and OsO4), ωB97M-V is off by a mean of 0.31 Å³ (3.6%), which passes the limit of 6% that was set beforehand, as do its trends. It had no case like this one, so this counts as unchecked."], "doubts": ["Some of these results are doubtful; see the notes after them."], "vertical_ionisation_energy_eV": {"ωB97M-V": 5.52, "PBE0-D3(BJ)": 5.45, "r²SCAN-D4": 5.22, "B2GP-PLYP-D3(BJ)": 4.45}, "Hartree–Fock_orbitals_[binding_eV,kinetic_eV,electrons]": [[7.1, 57.3, 1, "moved to the ionisation energy"], [8.1, 50.1, 1], [8.4, 50.4, 1], [8.7, 37.8, 1], [8.9, 29.9, 1], [9.2, 30.1, 2], [9.6, 28.8, 1], [13.1, 138.7, 1], [13.3, 37.0, 3], [13.3, 44.3, 2], [13.3, 54.9, 1], [13.7, 88.2, 1], [13.8, 41.3, 1], [13.8, 47.5, 1], [14.0, 112.0, 1], [14.2, 61.0, 3], [14.2, 84.5, 1], [14.4, 60.7, 2], [14.6, 47.0, 1], [14.8, 111.2, 1], [14.9, 73.9, 1], [15.1, 33.3, 3], [15.2, 45.8, 2], [15.5, 29.4, 2], [15.6, 155.6, 1], [15.7, 32.5, 1], [15.7, 85.5, 1], [15.8, 59.8, 1], [16.2, 165.1, 1], [16.4, 26.5, 1], [16.4, 30.3, 1], [17.9, 168.5, 1], [18.3, 32.2, 2], [18.7, 44.0, 1], [18.8, 58.8, 1], [19.5, 33.4, 2], [19.9, 37.3, 4], [20.3, 39.0, 2], [24.3, 39.7, 4], [26.2, 42.4, 4], [27.5, 38.0, 4], [32.0, 38.3, 4], [77.1, 113.8, 1], [80.4, 114.8, 3], [81.8, 115.2, 1], [84.4, 115.7, 1], [122.5, 60.3, 1], [125.4, 60.6, 1], [305.4, 435.9, 24]], "BEB_cross_section_Å²": {"8 eV": 0.426, "10 eV": 1.36, "12 eV": 2.75, "15 eV": 4.98, "20 eV": 10.3, "30 eV": 18.9, "50 eV": 26.6, "70 eV": 28.6, "100 eV": 28.3, "200 eV": 23.1, "500 eV": 14.0, "1000 eV": 8.6}, "its_peak": {"eV": 79, "Å²": 28.7}, "BEB_rate_coefficient_for_Maxwellian_electrons_m³_per_s": {"kT = 2 eV": {"value": 1.8e-15, "with_the_methods'_highest_and_lowest_ionisation_energies": [1.8e-15, 3e-15]}, "kT = 3 eV": {"value": 9e-15, "with_the_methods'_highest_and_lowest_ionisation_energies": [9e-15, 1.2e-14]}, "kT = 5 eV": {"value": 4.4e-14, "with_the_methods'_highest_and_lowest_ionisation_energies": [4.4e-14, 5e-14]}, "kT = 10 eV": {"value": 2e-13, "with_the_methods'_highest_and_lowest_ionisation_energies": [2e-13, 2.1e-13]}}, "on_G₀W₀'s_levels": {"G₀W₀_levels_[binding_eV,kinetic_eV,electrons,make-up]": [[5.6, 107.2, 1, "74% C 2p, 26% Co 3d"], [6.9, 178.1, 2, "86% Co 3d"], [7.6, 191.6, 1, "91% Co 3d"], [7.9, 194.9, 1, "90% Co 3d"], [8.3, 104.0, 1, "57% C 2p, 41% Co 3d"], [8.4, 31.6, 1, "93% C 2p"], [8.4, 118.3, 1, "50% Co 3d, 49% C 2p"], [8.5, 36.0, 1, "90% C 2p"], [8.6, 198.7, 1, "90% Co 3d"], [8.8, 37.7, 1, "93% C 2p"], [8.8, 55.2, 1, "78% C 2p"], [8.9, 70.2, 1, "66% C 2p, 27% Co 3d"], [9.2, 85.6, 1, "58% C 2p, 35% Co 3d"], [10.1, 127.5, 1, "51% Co 3d, 41% C 2p"], [12.1, 30.7, 2, "85% C 2p"], [12.3, 37.9, 4, "72% C 2p, 25% H 1s"], [12.6, 39.9, 4, "86% C 2p"], [13.2, 37.7, 3, "74% C 2p, 22% H 1s"], [13.2, 42.3, 1, "71% C 2p, 20% H 1s"], [13.4, 28.3, 2, "73% C 2p"], [13.6, 35.4, 3, "69% C 2p, 27% H 1s"], [13.8, 54.1, 1, "57% C 2p, 26% H 1s"], [14.2, 28.7, 3, "68% C 2p, 27% H 1s"], [14.2, 35.5, 1, "61% C 2p, 30% H 1s"], [14.6, 28.2, 2, "60% C 2p, 34% H 1s"], [14.8, 24.3, 2, "77% C 2p"], [16.6, 34.6, 4, "60% C 2p, 21% H 1s"], [17.5, 33.6, 4, "52% C 2p, 25% H 1s"], [17.8, 36.2, 4, "52% C 2p, 23% C 2s"], [21.1, 40.6, 4, "46% C 2s, 30% C 2p"], [22.3, 42.8, 4, "55% C 2s, 30% C 2p"], [23.7, 38.8, 4, "57% C 2s, 23% C 2p"], [26.8, 39.0, 4, "64% C 2s, 25% C 2p"], [67.0, 113.9, 3, "99% Co 3p", "DFT's"], [68.1, 114.7, 2, "99% Co 3p", "DFT's"], [69.4, 114.4, 1, "99% Co 3p", "DFT's"], [105.8, 60.1, 2, "97% Co 3s", "DFT's"], [279.6, 435.4, 24, "99% C 1s", "DFT's"]], "BEB_cross_section_Å²": {"8 eV": 0.334, "10 eV": 1.52, "12 eV": 3.03, "15 eV": 6.53, "20 eV": 13.6, "30 eV": 24.1, "50 eV": 32.8, "70 eV": 34.7, "100 eV": 34.1, "200 eV": 27.7, "500 eV": 16.7, "1000 eV": 10.3}, "its_peak": {"eV": 76, "Å²": 34.8}, "BEB_rate_coefficient_for_Maxwellian_electrons_m³_per_s": {"kT = 2 eV": 1.9e-15, "kT = 3 eV": 1.1e-14, "kT = 5 eV": 5.5e-14, "kT = 10 eV": 2.5e-13}, "agreement": "Its first level, at 5.58 eV, is 1% above ωB97M-V's vertical ionisation energy. Its peak is 21% above that on Hartree–Fock's levels, and its rate at kT = 3 eV is 19% above theirs."}, "in_ωB97M-V": {"dipole_moment_D": 0.48, "mean_polarisability_Å³": 22.5}, "atoms_in_ωB97X-D3(BJ)_Å": "Co 0.000 0.000 0.000; C -1.754 0.355 -1.170; C -1.011 -0.774 -1.646; C -0.474 -0.949 -3.038; C -1.016 -1.775 -0.616; C -1.634 -1.217 0.522; C -2.085 0.110 0.181; H -1.939 1.273 -1.728; H -1.241 -1.392 -3.695; H 0.401 -1.615 -3.047; H -0.176 0.016 -3.473; H -0.545 -2.755 -0.684; H -1.749 -1.695 1.494; H -2.602 0.795 0.853; C 2.003 -0.444 0.600; C 1.965 0.437 -0.530; C 2.619 0.190 -1.859; C 1.338 1.661 -0.118; C 0.878 1.483 1.204; C 1.286 0.173 1.648; H 2.429 -1.447 0.607; H 2.619 -0.881 -2.110; H 2.102 0.731 -2.665; H 3.667 0.531 -1.843; H 1.173 2.533 -0.751; H 0.309 2.203 1.792; H 1.079 -0.256 2.628", "notes_on_the_results": {"doubts": ["The double hybrid lies 0.77 eV outside the other functionals' range for the vertical ionisation energy. Either side may be wrong, as where one determinant describes a species badly."]}, "run_times": ["ωB97X-D3(BJ) relaxations of a neutral species, with its vibrations, and its single points in four functionals and with spin–orbit coupling, and its ions at that structure, its Hartree–Fock orbitals and its dipole in small fields, in PySCF (27 atoms): 4,053 s on 16 vCPUs (Intel Xeon).", "ωB97X-D3(BJ) single points of a neutral and its cation, with the neutral's Hartree–Fock orbitals and G0W0 levels, in PySCF (27 atoms): 1,019 s on 16 vCPUs (Intel Xeon)."]}